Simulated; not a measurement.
{"formula": "CsBaFe3F12", "space_group": "C2/c", "property": "relaxed structure and formation energy", "method": {"name": "r²SCAN+U (U = 2.5 eV on Fe)", "program": "dft", "known_error": "On oxides and halides with a U in our tests, it missed measured formation enthalpies by 0.03 eV per atom and volumes by 1% on average. Its competing phases and elements may have used any of our builds. Put on one zero, their energies agreed within 0.13 meV per atom in nine of ten, but about one magnetic run in fifty ended in another state."}, "notes": ["A learned potential took the relaxation's first steps, and DFT finished it. No distortion of lower symmetry was looked for, except any that an order of spins or orbitals brings, so the crystal may be unstable against one.", "The hull is built from a list of measured and predicted phases of these elements, in the same method. Most of those were relaxed by a learned potential and then loosely by DFT, which in a few left the potential's cell as it was.", "The energies of the metals with a U, and of O₂, F₂ and Cl₂, each have a shift that is fitted to measured formation enthalpies.", "In our tests on fluorides of Cr and Co, the method favoured the metal's higher valence by about 0.2 eV per metal atom, which bears on the energy above the hull.", "A label such as Fe1 counts that element's sites, in the structure's order.", "The formation energy is relative to bcc Cs, bcc Ba, Fe's fitted energy and F₂'s fitted energy.", "Our list of phases has no other structure of this formula, so none was compared.", "A non-collinear magnetic order, of which none was calculated, may be lower.", "Its gap is called direct or indirect in the zone of the magnetic cell, which is twice as large as the crystal's primitive cell and folds its bands.", "In our tests on five chlorides and bromides, the gap in r²SCAN with a U was up to 1.5 eV too narrow. We have tested no fluoride, whose gap may be several eV too narrow.", "r²SCAN+U can choose the wrong magnetic order, or give one to a crystal that really has none."], "structure": {"cell": {"a": 17.507, "b": 10.051, "c": 14.968, "beta": 124.74}, "sites": [["Cs", "8f", 0.1161, 0.1027, 0.4668], ["Ba", "8f", 0.1291, 0.3684, 0.0009], ["Fe", "8f", 0.0923, 0.1829, 0.7241], ["Fe", "8f", 0.098, 0.4452, 0.2356], ["Fe", "8f", 0.2234, 0.1312, 0.2728], ["F", "4e", 0, 0.3878, 0.25], ["F", "4e", 0, 0.8745, 0.25], ["F", "8f", 0.001, 0.1634, 0.9257], ["F", "8f", 0.02, 0.4091, 0.0845], ["F", "8f", 0.0457, 0.3702, 0.6993], ["F", "8f", 0.1249, 0.0031, 0.2327], ["F", "8f", 0.1442, 0.2646, 0.2747], ["F", "8f", 0.1749, 0.1577, 0.126], ["F", "8f", 0.1729, 0.5016, 0.3803], ["F", "8f", 0.1773, 0.2023, 0.8777], ["F", "8f", 0.1803, 0.2361, 0.6909], ["F", "8f", 0.1956, 0.4832, 0.2122], ["F", "8f", 0.2221, 0.3981, 0.578]], "relaxed_in": "r²SCAN+U (U = 2.5 eV on Fe)", "before_relaxation": {"source": "a measured one from the Crystallography Open Database", "space_group": "C2/c", "cell": {"a": 17.402, "b": 9.994, "c": 14.928, "beta": 124.76}, "sites": [["Cs", "8f", 0.1155, 0.1092, 0.4601], ["Ba", "8f", 0.1323, 0.3698, 0.0042], ["Fe", "8f", 0.0943, 0.1814, 0.7253], ["Fe", "8f", 0.097, 0.4442, 0.2365], ["Fe", "8f", 0.2242, 0.1354, 0.2738], ["F", "4e", 0, 0.394, 0.25], ["F", "4e", 0, 0.875, 0.25], ["F", "8f", 0.0041, 0.1627, 0.9276], ["F", "8f", 0.0224, 0.4052, 0.0906], ["F", "8f", 0.046, 0.3667, 0.698], ["F", "8f", 0.1229, 0.002, 0.23], ["F", "8f", 0.1445, 0.266, 0.2754], ["F", "8f", 0.1698, 0.1604, 0.1297], ["F", "8f", 0.173, 0.4931, 0.3832], ["F", "8f", 0.1779, 0.2112, 0.878], ["F", "8f", 0.1779, 0.2362, 0.6866], ["F", "8f", 0.1964, 0.4807, 0.2144], ["F", "8f", 0.2208, 0.3942, 0.5764]]}}, "values": {"formation_energy_eV_per_atom": -3.007, "energy_above_hull_meV_per_atom": 2, "band_gap_eV": 3.42, "gap_is_direct": true, "least_direct_gap_eV": 3.42, "density_g_per_cm3": 4.09, "volume_Å3_per_atom": 15.91, "magnetic_order": "antiferromagnetic", "kind_of_order_is_decided_in_this_method": true, "net_moment_μB_per_formula_unit": 0.0, "dimensions_of_bonding": 3, "is_polar": false, "nearest_neighbours_Å": {"Fe–F": 1.87, "Ba–F": 2.63, "Cs–F": 3.16}, "neighbours": {"Cs": "13 F at 3.16 to 3.74 Å [3 more F at 3.92 to 4.04 Å]", "Ba": "10 F at 2.63 to 3.11 Å", "Fe1, Fe2 and Fe3": "6 F at 1.87 to 2.00 Å [FeF₆ octahedron, angles 84 to 95°]", "F1": "2 Fe at 1.94 Å (145° apart)", "F2 and F6": "2 Fe at 1.94 to 1.95 Å (146° apart) and 2 Cs at 3.52 to 3.73 Å", "F3 and F13": "1 Fe at 1.89 Å, 1 Ba at 2.71 to 2.77 Å and 2 Cs at 3.19 to 3.39 Å", "F4 and F10": "1 Fe at 1.89 to 1.91 Å, 2 Ba at 2.85 to 3.11 Å and 1 Cs at 3.70 to 3.74 Å", "F5 and F12": "2 Fe at 1.97 to 2.00 Å (138 to 140° apart) and 1 Ba at 2.81 to 2.91 Å", "F7": "2 Fe at 1.94 Å (145° apart) and 1 Cs at 3.57 Å", "F8 and F9": "1 Fe at 1.87 Å, 1 Ba at 2.63 to 2.67 Å and 1 Cs at 3.22 to 3.28 Å", "F11": "2 Fe at 1.95 and 1.97 Å (143° apart) and 1 Cs at 3.16 Å"}, "shortest_distances_of_other_pairs_Å": {"Fe–Fe": 3.69, "Ba–Fe": 3.87}, "lowest_mixture_of_other_formulas": [{"formula": "BaFeF5", "space_group": "P2_1/c", "share_of_atoms": 0.412, "formation_energy_eV_per_atom": -3.359, "structure_is_from": "the Materials Project"}, {"formula": "CsFeF4", "space_group": "P4/nmm", "share_of_atoms": 0.353, "formation_energy_eV_per_atom": -2.847, "structure_is_from": "the Materials Project"}, {"formula": "FeF3", "space_group": "R-3c", "share_of_atoms": 0.235, "formation_energy_eV_per_atom": -2.638, "structure_is_from": "the Materials Project"}], "energy_above_that_mixture_meV_per_atom": 2}, "measured": ["Measured at 130 K: a = 17.402 Å, b = 9.994 Å, c = 14.928 Å and β = 124.76° (Renaudin et al., Journal of Magnetism and Magnetic Materials 92, 381, 1991; COD 1546499). The relaxed volume is 1.5% larger. In the measured cell, the relaxed fractional coordinates put every atom within 0.14 Å of its measured place.", "Measured: volume 15.68 Å³/atom (130 K, diffraction)."], "notes_on_the_results": {"notes": ["Through its 10 F, Ba shares edges with 2 Ba and 4 Fe, and corners with 4 Fe. Through its 6 F, Fe1 shares an edge with 1 Ba, and corners with 2 Ba and 4 Fe (Fe–F–Fe 138 to 146°). Through its 6 F, Fe2 shares edges with 2 Ba, and corners with 1 Ba and 4 Fe (Fe–F–Fe 138 to 145°). Through its 6 F, Fe3 shares an edge with 1 Ba, and corners with 1 Ba and 4 Fe (Fe–F–Fe 140 to 146°). That count leaves out Cs.", "The relaxed crystal is itself among the listed phases, and the Materials Project or the COD lists a sample in its space group.", "Occupations of the d shells' natural orbitals, out of 1 for each spin, with U = 2.5 eV on Fe: Fe1, majority 0.99 × 5 and minority 0.23, 0.18, 0.09 × 2, 0.07; Fe2, majority 0.99 × 5 and minority 0.23, 0.17, 0.10, 0.09, 0.06; Fe3, majority 0.99 × 5 and minority 0.23, 0.18, 0.09 × 2, 0.06."]}, "run_times": {"relaxation_and_ground_state": ["The learned potential PET-OMat, first guess at the structure, which DFT may not use (68 atoms): 12 s on 4 vCPUs (AMD EPYC).", "r²SCAN+U single point, 78 runs: from 12 s (68 atoms, 12 k-points, light settings) to 2.1 min (136 atoms, 24 k-points, spin-polarised) on 16 vCPUs, summing to 44 min.", "r²SCAN+U relaxation, 2 runs (spin-polarised): 43 s (68 atoms, 12 k-points, 6 steps) and 98 s (136 atoms, 9 k-points, 5 steps) on 16 vCPUs.", "r²SCAN+U single point with band energies, 2 runs (136 atoms, 24 k-points, spin-polarised): 2.0 min (bands at 10 k-points) and 3.6 min (bands at 24 k-points) on 16 vCPUs (AMD EPYC).", "Together these used 14 vCPU-hours."]}}